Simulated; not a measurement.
{"material": "amorphous Al₀.₇Si₀.₃O₁.₆₅ on monolayer WS₂", "family": "amorphous insulators on monolayer channels", "design": {"channel": "WS2", "host": "Al", "guest": "Si", "share": 0.3, "nitrogen": 0}, "what": "one periodic stack of amorphous Al₀.₇Si₀.₃O₁.₆₅ and monolayer WS₂, with two interfaces", "formula": "Al36W12H8O88S24Si15", "method": "A stack is periodic, with one perfect trigonal prismatic sheet of 12 formula units between the two faces of a film of the insulator. The film was melted and quenched alone by the learned potential PET-MAD, with every mass set to 25 u, and four hydrogens on each face, which extra anions balance (two H₂O in an oxide). Restraints kept it within 21 Å, the anions apart, and each hydrogen on an anion near its face. That potential, with D3's dispersion, laid the sheet on the film and set the stack's height. Then r²SCAN+rVV10 relaxed its atoms for up to about eight steps at Γ, and r²SCAN at one other k-point lined up the sheet and the film's middle by the potentials at their atoms. The insulator's edges are medians over 6 cells of the glass alone, which PET-MAD quenched and r²SCAN relaxed. They are from PBE0 with 1/ε∞ of exact exchange, in one snapshot of PET-MAD's zero-point and 300 K vibrations. The sheet is cut from the 2H crystal, as r²SCAN+rVV10 relaxes that. Its edges are the free sheet's in HSE06, each moved as spin–orbit coupling moves r²SCAN's. The code is our DFT code, but for the crystal, the spin–orbit shifts and the glass's ε∞, which are VASP's.", "check_against_measurements": {"summary": "This method failed its check, against 20 barriers for holes by photoemission on MoS₂ and WS₂ of one or more layers. A change of insulator was 1.31 eV off (root mean square), where 0.5 was allowed and predicting no change gives 1.28. The values were 1.0 eV off, and the worst, one each of TiO₂ and ZnO, 2.5 eV. Three changes of channel on silica were 0.95 eV off, against 0.57. Six conduction edges by internal photoemission were from 0.4 eV too low to 1.4 eV too high. These figures are from before hydrogen was tethered to the anions in the melt. The channel's gap, which the barrier for electrons subtracts, is unchecked, as are the density, the permittivity and the bonds.", "properties": {}}, "caveats": ["The barriers rest on the dipoles of the film's faces, which the potential and the assumed amount of hydrogen set, and the standard errors leave that out. The potential feels no long-range field, and nothing keeps a film unpolarised. So a stack's barriers are for the film's middle, between faces whose own can differ by 2 eV. An insulator that is grown on a sheet may meet it quite differently, and its screening of the sheet's gap isn't included.", "A stack has a gap if r²SCAN gives it over 0.3 eV at its one k-point. The others are averaged in, and the mean is unsound if they are the majority.", "By our own rule, a cell is partly crystallised if its cations' strongest Bragg peak is over half a perfect crystal's. Glassy ones have 0.15 to 0.4 of it, and some lie between.", "The hybrid's gaps of these glasses can miss those of real films by about 2 eV either way. Silica's is 9.9 eV against a measured 8.9 (Afanas'ev and Stesmans, 2000).", "The quick quench leaves defects in some films, such as molecules of water, or silicon with under four anions."], "against_photoemission": "This very pair wasn't compared. In the check's Al₂O₃ on monolayer WS₂, the barrier for holes is 0.32 eV above one group's measured value. This design may miss by another amount.", "this_stack": {"electron_barrier_ev": 1.475, "hole_barrier_ev": 4.3, "r2scan_gap_at_one_k_point_ev": 2.445}, "mean_of_all_stacks": {"electron_barrier_ev": 1.896, "hole_barrier_ev": 3.88, "percent_with_a_gap": 100.0}, "partly_crystallised": false, "strongest_bragg_peak_of_the_cations": 0.219, "closest_pair_across_without_hydrogen": {"atoms": "S–O", "angstrom": 2.96}, "hydrogens_on_no_anion": 0, "oxygens_with_two_or_more_hydrogens": 1, "silicons_with_under_four_anions": 0, "quench_ps": 14.1, "structure_from_learned_potential": {"lattice_angstrom": [[10.97, 0.0, 0.0], [-5.485, 9.5, 0.0], [0.0, 0.0, 26.148]], "sites_fractional": [["W", 0.1507, 0.6437, 0.0646], ["S", 0.8178, 0.3113, 0.0041], ["S", 0.8171, 0.3119, 0.1235], ["W", 0.3179, 0.9783, 0.0633], ["S", 0.9857, 0.6433, 0.0037], ["S", 0.983, 0.6462, 0.1231], ["W", 0.1509, 0.1441, 0.0627], ["S", 0.8171, 0.8117, 0.0028], ["S", 0.82, 0.8134, 0.1211], ["W", 0.3183, 0.4784, 0.0639], ["S", 0.9848, 0.1458, 0.0034], ["S", 0.9852, 0.1438, 0.123], ["W", 0.4851, 0.8109, 0.0644], ["S", 0.1513, 0.4782, 0.0046], ["S", 0.1516, 0.4775, 0.1243], ["W", 0.4851, 0.3121, 0.0634], ["S", 0.153, 0.9785, 0.0025], ["S", 0.1493, 0.9764, 0.1215], ["W", 0.6512, 0.6445, 0.0631], ["S", 0.3188, 0.3123, 0.0036], ["S", 0.3169, 0.3098, 0.1227], ["W", 0.8178, 0.9791, 0.0629], ["S", 0.4844, 0.6453, 0.004], ["S", 0.4864, 0.6447, 0.1237], ["W", 0.6511, 0.1448, 0.0637], ["S", 0.3173, 0.809, 0.0055], ["S", 0.3183, 0.8131, 0.1239], ["W", 0.8177, 0.4782, 0.0634], ["S", 0.4853, 0.1456, 0.004], ["S", 0.4839, 0.1456, 0.1229], ["W", 0.985, 0.8114, 0.0619], ["S", 0.6516, 0.478, 0.0036], ["S", 0.6513, 0.4787, 0.1231], ["W", 0.9846, 0.3113, 0.0641], ["S", 0.6494, 0.9777, 0.0038], ["S", 0.6519, 0.9787, 0.1235], ["Si", 0.1313, 0.9673, 0.2628], ["O", 0.2672, 0.2257, 0.6463], ["O", 0.402, 0.362, 0.2374], ["Al", 0.2305, 0.3519, 0.6155], ["Al", 0.0936, 0.1798, 0.3303], ["O", 0.6846, 0.5932, 0.6475], ["O", 0.8573, 0.3964, 0.8352], ["O", 0.0577, 0.8635, 0.4359], ["O", 0.5185, 0.812, 0.544], ["Al", 0.0119, 0.4063, 0.8156], ["O", 0.4885, 0.106, 0.2426], ["O", 0.7129, 0.2214, 0.5783], ["O", 0.2848, 0.0571, 0.5747], ["Al", 0.396, 0.9622, 0.2848], ["O", 0.3039, 0.0954, 0.4708], ["Si", 0.1216, 0.7666, 0.4115], ["Al", 0.6101, 0.2023, 0.2969], ["O", 0.1692, 0.5479, 0.8365], ["O", 0.6703, 0.7967, 0.4636], ["Al", 0.4297, 0.8839, 0.3702], ["Al", 0.8996, 0.2245, 0.4095], ["O", 0.5122, 0.0466, 0.5181], ["O", 0.0168, 0.4584, 0.7363], ["O", 0.0622, 0.8033, 0.2487], ["Al", 0.1752, 0.2765, 0.78], ["O", 0.0424, 0.1017, 0.4878], ["O", 0.8222, 0.6318, 0.3034], ["O", 0.1498, 0.1502, 0.7372], ["O", 0.2706, 0.0126, 0.2992], ["O", 0.7871, 0.0013, 0.6914], ["O", 0.0326, 0.2615, 0.8112], ["Si", 0.419, 0.27, 0.4729], ["Al", 0.7227, 0.3925, 0.4202], ["O", 0.5769, 0.5755, 0.34], ["O", 0.8078, 0.807, 0.3711], ["O", 0.7811, 0.2666, 0.2838], ["Al", 0.6127, 0.7946, 0.8196], ["O", 0.1386, 0.9587, 0.6656], ["Si", 0.226, 0.108, 0.6935], ["O", 0.3568, 0.7977, 0.3078], ["Al", 0.9973, 0.9026, 0.3638], ["Si", 0.6604, 0.8145, 0.5224], ["O", 0.5659, 0.8945, 0.8617], ["O", 0.5211, 0.8991, 0.7165], ["O", 0.9228, 0.6446, 0.6975], ["O", 0.1679, 0.4398, 0.6534], ["Al", 0.1408, 0.2893, 0.4944], ["Si", 0.793, 0.8976, 0.735], ["O", 0.1058, 0.2606, 0.5633], ["Al", 0.2605, 0.3844, 0.2592], ["O", 0.5727, 0.942, 0.6225], ["Si", 0.9637, 0.7613, 0.7453], ["O", 0.0808, 0.268, 0.2573], ["O", 0.0228, 0.3346, 0.4626], ["Al", 0.3012, 0.5332, 0.8101], ["O", 0.1214, 0.8373, 0.7638], ["Al", 0.1288, 0.0411, 0.4488], ["O", 0.2102, 0.0907, 0.2213], ["O", 0.768, 0.5582, 0.4002], ["O", 0.3703, 0.5478, 0.2852], ["Si", 0.644, 0.0025, 0.6789], ["Al", 0.8681, 0.4675, 0.7175], ["O", 0.9801, 0.9408, 0.5783], ["O", 0.6839, 0.163, 0.6785], ["Al", 0.3814, 0.1916, 0.2526], ["O", 0.7364, 0.4976, 0.5717], ["O", 0.3116, 0.3322, 0.4745], ["O", 0.7638, 0.9273, 0.7922], ["O", 0.8193, 0.6514, 0.9035], ["O", 0.5018, 0.2923, 0.529], ["Si", 0.1448, 0.6896, 0.5656], ["O", 0.5348, 0.8038, 0.3715], ["O", 0.6107, 0.1592, 0.8261], ["O", 0.7209, 0.3523, 0.7495], ["O", 0.5219, 0.2994, 0.3047], ["O", 0.2716, 0.2993, 0.32], ["Al", 0.7581, 0.6032, 0.8431], ["O", 0.7714, 0.9923, 0.5414], ["Al", 0.279, 0.986, 0.7734], ["O", 0.6055, 0.8333, 0.2646], ["O", 0.4812, 0.6443, 0.6475], ["O", 0.5419, 0.2711, 0.6311], ["O", 0.3417, 0.3937, 0.8186], ["O", 0.0618, 0.7792, 0.3533], ["Al", 0.3947, 0.2367, 0.5956], ["Si", 0.3912, 0.7916, 0.7508], ["Al", 0.9972, 0.669, 0.2962], ["O", 0.9259, 0.8791, 0.7272], ["Si", 0.1696, 0.5067, 0.708], ["Si", 0.5768, 0.6105, 0.6877], ["O", 0.09, 0.0808, 0.3882], ["O", 0.4398, 0.7028, 0.7891], ["Al", 0.6997, 0.8721, 0.4036], ["Al", 0.4733, 0.7219, 0.3049], ["Si", 0.7395, 0.6342, 0.3538], ["O", 0.6687, 0.6969, 0.5543], ["Al", 0.989, 0.4778, 0.4786], ["O", 0.4085, 0.4147, 0.5872], ["O", 0.0294, 0.7177, 0.6008], ["O", 0.0256, 0.5321, 0.3044], ["O", 0.9993, 0.2638, 0.3521], ["O", 0.0598, 0.5382, 0.5388], ["Al", 0.9629, 0.0665, 0.5492], ["O", 0.2402, 0.4479, 0.748], ["Si", 0.6842, 0.2682, 0.6363], ["Al", 0.337, 0.9935, 0.5198], ["O", 0.6573, 0.7449, 0.7236], ["Al", 0.9197, 0.3622, 0.3236], ["O", 0.2723, 0.7066, 0.6014], ["Al", 0.5156, 0.4655, 0.7945], ["O", 0.331, 0.0761, 0.832], ["Al", 0.4467, 0.754, 0.6073], ["Al", 0.4673, 0.0054, 0.8473], ["O", 0.6285, 0.417, 0.8278], ["Al", 0.4605, 0.4228, 0.3068], ["O", 0.7892, 0.0496, 0.4138], ["O", 0.3909, 0.9688, 0.907], ["Al", 0.6866, 0.3418, 0.5362], ["Al", 0.6217, 0.0208, 0.5576], ["O", 0.8221, 0.4214, 0.6512], ["O", 0.0261, 0.9965, 0.3012], ["O", 0.2646, 0.6795, 0.7151], ["O", 0.3736, 0.8955, 0.7902], ["Si", 0.7018, 0.3192, 0.8099], ["O", 0.5095, 0.4822, 0.728], ["O", 0.8242, 0.3297, 0.3879], ["O", 0.8631, 0.66, 0.7897], ["O", 0.3534, 0.1044, 0.7235], ["O", 0.5181, 0.0494, 0.3382], ["O", 0.2915, 0.8481, 0.4112], ["O", 0.2023, 0.8207, 0.5261], ["O", 0.6136, 0.6356, 0.83], ["Al", 0.8522, 0.5944, 0.6285], ["O", 0.7964, 0.3902, 0.4825], ["Al", 0.1118, 0.919, 0.602], ["O", 0.5394, 0.3123, 0.4316], ["O", 0.7125, 0.6754, 0.2208], ["O", 0.0523, 0.6113, 0.434], ["Al", 0.5977, 0.5396, 0.5853], ["H", 0.7482, 0.6531, 0.2519], ["H", 0.0069, 0.2396, 0.2326], ["H", 0.648, 0.7911, 0.2438], ["H", 0.7973, 0.7372, 0.2023], ["H", 0.2731, 0.0428, 0.8623], ["H", 0.3903, 0.8941, 0.9262], ["H", 0.9039, 0.6538, 0.9144], ["H", 0.6422, 0.9571, 0.8838]]}, "structure_after_r2scan": {"lattice_angstrom": [[10.97, 0.0, 0.0], [-5.485, 9.5, 0.0], [0.0, 0.0, 26.148]], "sites_fractional": [["W", 0.1358, 0.6246, 0.0597], ["S", 0.8033, 0.2926, 0.9986], ["S", 0.8031, 0.293, 0.1188], ["W", 0.3036, 0.9601, 0.0585], ["S", 0.9712, 0.6246, 0.9986], ["S", 0.9686, 0.6268, 0.1187], ["W", 0.1366, 0.1257, 0.0579], ["S", 0.8027, 0.7933, 0.9978], ["S", 0.8053, 0.7948, 0.1169], ["W", 0.3036, 0.4597, 0.0588], ["S", 0.9702, 0.1273, 0.9981], ["S", 0.9705, 0.1256, 0.1184], ["W", 0.4707, 0.7923, 0.0593], ["S", 0.1366, 0.4596, 0.999], ["S", 0.1368, 0.4582, 0.1195], ["W", 0.4703, 0.2936, 0.0586], ["S", 0.1382, 0.9597, 0.9975], ["S", 0.1352, 0.9582, 0.1175], ["W", 0.6367, 0.6261, 0.0582], ["S", 0.3039, 0.2937, 0.9983], ["S", 0.302, 0.2916, 0.1182], ["W", 0.8036, 0.9606, 0.0579], ["S", 0.4698, 0.6263, 0.9986], ["S", 0.4711, 0.6256, 0.1191], ["W", 0.6364, 0.1267, 0.0587], ["S", 0.3021, 0.7898, 0.0006], ["S", 0.3038, 0.7935, 0.1193], ["W", 0.8029, 0.4593, 0.0585], ["S", 0.4704, 0.1278, 0.9989], ["S", 0.4697, 0.1268, 0.1187], ["W", 0.9706, 0.7928, 0.0573], ["S", 0.6367, 0.4595, 0.9982], ["S", 0.6368, 0.4599, 0.1185], ["W", 0.97, 0.2928, 0.0588], ["S", 0.6353, 0.9594, 0.9986], ["S", 0.6378, 0.9604, 0.1187], ["Si", 0.1328, 0.9666, 0.2641], ["O", 0.2672, 0.2307, 0.6479], ["O", 0.3979, 0.3602, 0.2385], ["Al", 0.2329, 0.3603, 0.6178], ["Al", 0.095, 0.1829, 0.331], ["O", 0.6852, 0.5949, 0.6476], ["O", 0.8575, 0.4082, 0.8364], ["O", 0.0636, 0.869, 0.4387], ["O", 0.5232, 0.8237, 0.5441], ["Al", 0.0143, 0.4224, 0.8161], ["O", 0.4907, 0.1088, 0.2433], ["O", 0.7221, 0.2323, 0.5819], ["O", 0.2872, 0.0604, 0.5776], ["Al", 0.3991, 0.965, 0.2852], ["O", 0.3083, 0.1039, 0.4735], ["Si", 0.1264, 0.7718, 0.4136], ["Al", 0.6116, 0.2063, 0.2972], ["O", 0.1722, 0.5646, 0.8367], ["O", 0.6748, 0.7988, 0.4653], ["Al", 0.4347, 0.8887, 0.3707], ["Al", 0.9017, 0.2269, 0.4116], ["O", 0.5228, 0.0658, 0.5212], ["O", 0.0183, 0.4784, 0.7386], ["O", 0.0633, 0.8021, 0.2512], ["Al", 0.1771, 0.2883, 0.7823], ["O", 0.0495, 0.1092, 0.4897], ["O", 0.8233, 0.6322, 0.3058], ["O", 0.1547, 0.1625, 0.7397], ["O", 0.2733, 0.0141, 0.3003], ["O", 0.7978, 0.0093, 0.6923], ["O", 0.0366, 0.2781, 0.8132], ["Si", 0.4232, 0.2785, 0.4751], ["Al", 0.7272, 0.3967, 0.4223], ["O", 0.5777, 0.5757, 0.3431], ["O", 0.8107, 0.8094, 0.3734], ["O", 0.783, 0.2699, 0.2859], ["Al", 0.619, 0.7998, 0.8235], ["O", 0.1303, 0.9642, 0.669], ["Si", 0.2252, 0.1152, 0.6958], ["O", 0.365, 0.8022, 0.3081], ["Al", 0.9998, 0.9061, 0.3653], ["Si", 0.6643, 0.8222, 0.5237], ["O", 0.5605, 0.8866, 0.8665], ["O", 0.5311, 0.9044, 0.7167], ["O", 0.9391, 0.6689, 0.6908], ["O", 0.1672, 0.4469, 0.6556], ["Al", 0.1457, 0.297, 0.496], ["Si", 0.7967, 0.9054, 0.7374], ["O", 0.11, 0.2682, 0.565], ["Al", 0.2618, 0.3866, 0.2615], ["O", 0.5835, 0.95, 0.6233], ["Si", 0.9766, 0.7717, 0.7416], ["O", 0.0812, 0.2684, 0.261], ["O", 0.0256, 0.3388, 0.4643], ["Al", 0.3023, 0.5447, 0.8116], ["O", 0.1279, 0.8398, 0.766], ["Al", 0.1334, 0.0468, 0.45], ["O", 0.2097, 0.0874, 0.2218], ["O", 0.7714, 0.5622, 0.4028], ["O", 0.3733, 0.5501, 0.2871], ["Si", 0.654, 0.0102, 0.6795], ["Al", 0.8656, 0.4941, 0.7246], ["O", 0.9822, 0.9495, 0.5811], ["O", 0.6905, 0.169, 0.6802], ["Al", 0.382, 0.1925, 0.2522], ["O", 0.7413, 0.5032, 0.5718], ["O", 0.3166, 0.3414, 0.4759], ["O", 0.7556, 0.9373, 0.7922], ["O", 0.8645, 0.6846, 0.8893], ["O", 0.5037, 0.301, 0.5318], ["Si", 0.1547, 0.7, 0.5648], ["O", 0.5374, 0.8064, 0.374], ["O", 0.615, 0.1615, 0.8305], ["O", 0.7219, 0.3476, 0.7503], ["O", 0.5223, 0.3014, 0.3054], ["O", 0.2738, 0.3036, 0.3227], ["Al", 0.7741, 0.6025, 0.8361], ["O", 0.7768, 0.0005, 0.542], ["Al", 0.2857, 0.991, 0.7747], ["O", 0.6227, 0.8282, 0.2705], ["O", 0.4846, 0.6536, 0.6494], ["O", 0.5446, 0.2746, 0.6331], ["O", 0.3458, 0.4078, 0.82], ["O", 0.0635, 0.7822, 0.3559], ["Al", 0.3973, 0.2423, 0.5981], ["Si", 0.4014, 0.7991, 0.7513], ["Al", 0.9987, 0.6698, 0.299], ["O", 0.9336, 0.8911, 0.7391], ["Si", 0.1682, 0.5172, 0.7097], ["Si", 0.5807, 0.6164, 0.6876], ["O", 0.092, 0.0839, 0.3896], ["O", 0.4483, 0.7091, 0.7898], ["Al", 0.703, 0.8751, 0.4053], ["Al", 0.4794, 0.723, 0.3075], ["Si", 0.7413, 0.6366, 0.3561], ["O", 0.6689, 0.7048, 0.5574], ["Al", 0.9927, 0.4825, 0.4802], ["O", 0.4112, 0.421, 0.5901], ["O", 0.0379, 0.7294, 0.598], ["O", 0.0288, 0.5343, 0.3079], ["O", 0.9999, 0.2646, 0.3543], ["O", 0.0689, 0.5461, 0.5397], ["Al", 0.968, 0.0751, 0.5506], ["O", 0.2386, 0.4577, 0.7497], ["Si", 0.6906, 0.2786, 0.64], ["Al", 0.3445, 0.0033, 0.5217], ["O", 0.6713, 0.7512, 0.7223], ["Al", 0.9216, 0.3635, 0.3254], ["O", 0.2798, 0.7178, 0.6025], ["Al", 0.5184, 0.4739, 0.7954], ["O", 0.337, 0.0842, 0.8323], ["Al", 0.454, 0.7629, 0.6078], ["Al", 0.4711, 0.0048, 0.8493], ["O", 0.6299, 0.4197, 0.8268], ["Al", 0.4627, 0.4253, 0.308], ["O", 0.7907, 0.0522, 0.417], ["O", 0.3734, 0.9531, 0.9044], ["Al", 0.688, 0.3431, 0.5379], ["Al", 0.6302, 0.0322, 0.5592], ["O", 0.8225, 0.4335, 0.6561], ["O", 0.0293, 0.9983, 0.3027], ["O", 0.2715, 0.69, 0.7163], ["O", 0.3853, 0.9049, 0.7901], ["Si", 0.7019, 0.3188, 0.8109], ["O", 0.5113, 0.4896, 0.7287], ["O", 0.8273, 0.3327, 0.3903], ["O", 0.8665, 0.6321, 0.7769], ["O", 0.3524, 0.1065, 0.7236], ["O", 0.5215, 0.0531, 0.3385], ["O", 0.2964, 0.8532, 0.4117], ["O", 0.218, 0.8277, 0.5239], ["O", 0.6336, 0.6462, 0.8271], ["Al", 0.8584, 0.6013, 0.627], ["O", 0.8005, 0.3939, 0.4848], ["Al", 0.1131, 0.9265, 0.6047], ["O", 0.5442, 0.3176, 0.4344], ["O", 0.6967, 0.6487, 0.2217], ["O", 0.0565, 0.6162, 0.4359], ["Al", 0.601, 0.5431, 0.5853], ["H", 0.7455, 0.6374, 0.2512], ["H", 0.0148, 0.2233, 0.2337], ["H", 0.6547, 0.7787, 0.2483], ["H", 0.772, 0.7043, 0.1982], ["H", 0.2802, 0.0528, 0.8628], ["H", 0.3534, 0.867, 0.9208], ["H", 0.945, 0.6797, 0.9007], ["H", 0.6031, 0.9171, 0.9]]}, "definitions": "The barrier for holes is the channel's valence edge less the insulator's, and that for electrons is the insulator's conduction edge less the channel's. By our own rule, the glass's valence edge passes over one filled level for every 20 anions, which in oxides usually puts it 0.2 to 0.7 eV under the highest, and with nitrogen can put it further. Its conduction edge passes over up to as many empty levels that are spread over fewer than ten atoms.", "run_times": ["r²SCAN and HSE06 on the channel in our DFT code, 2 runs (3 to 12 atoms): 22 to 28 s each on 16 vCPUs (AMD EPYC, Intel Xeon).", "melt, quench and vibrations of the glass with PET-MAD, 6 runs (122 atoms): 1,939 to 2,261 s each on 4 vCPUs (AMD EPYC, Intel Xeon).", "r²SCAN relaxation of the glass in our DFT code, 6 runs (122 atoms): 97 to 336 s each on 16 vCPUs (AMD EPYC, Intel Xeon).", "levels of the glass in our DFT code, once with HSE06 and twice with dielectric-dependent PBE0, 6 runs (122 atoms): 254 to 381 s each on 16 vCPUs (Intel Xeon).", "melt and quench of the film with PET-MAD, 16 runs (147 atoms): 2,359 to 2,968 s each on 4 vCPUs (AMD EPYC).", "relaxation of the sheet on the film with PET-MAD and D3, 16 runs (183 atoms): 228 to 1,044 s each on 4 vCPUs (AMD EPYC, Intel Xeon).", "r²SCAN+rVV10 relaxation of the stack in our DFT code, 16 runs (183 atoms): 60 to 140 s each on 16 vCPUs (AMD EPYC, Intel Xeon)."]}